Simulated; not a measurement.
{"formula": "Sc12Fe6Bi", "space_group": "Im-3", "property": "electric field gradients and quadrupole couplings", "method": {"name": "r²SCAN", "program": "dft", "known_error": "In our tests on 74 crystals, none a known magnet or with a U, 83 quadrupole couplings lay typically 10% from the measured ones, but small ones can be far off, and in four salts with nearly degenerate d orbitals Fe's Mössbauer splittings were mostly 1.6 to 3 times too large."}, "notes": ["The gradients are for atoms at rest. Vzz is the tensor's principal value of largest size. A coupling is the size of eQVzz/h, for the isotope's tabulated quadrupole moment Q (Stone, IAEA, INDC(NDS)-0833, 2021).", "Spin–orbit coupling is left out, which can move the gradients at and beside Bi. In our tests it moved some heavy elements' by next to nothing, and Bi's in Bi₂Se₃ by over half.", "The gradients are those of the magnetic state, whose order, uneven filling of the orbitals or slight distortion can give a site a gradient or an asymmetry that the structure's symmetry forbids. Where it makes a site's atoms differ, the largest is given. An NQR line leaves out the hyperfine field of that order, which would split it.", "The remaining notes are on the crystal's structure and ground state.", "r²SCAN puts the magnetic metals Cr, Fe and Co too low in energy beside many of their compounds, so one that has been made can seem unstable, most of all where that element is among its competing phases.", "r²SCAN can give a metal moments that are too large, or that the real one lacks, and can choose the wrong order."], "caution": "Some of these results are doubtful; see the notes after them.", "structure": {"cell": {"a": 9.131}, "sites": [["Sc", "24g", 0, 0.1986, 0.2959], ["Fe", "12e", 0.1159, 0, 0.5], ["Bi", "2a", 0, 0, 0]], "relaxed_in": "r²SCAN", "starting_structure": "a calculated one from the Alexandria database"}, "values": {"sites": {"Sc": {"Vzz_1e21_V_per_m2": -3.13, "asymmetry": 0.58, "Vzz_axis": "at 80° to its shortest bond (to Fe)", "isotope": "45Sc", "quadrupole_coupling_size_MHz": 16.7, "highest_NQR_line_MHz": 3.44}, "Fe": {"Vzz_1e21_V_per_m2": -4.23, "asymmetry": 0.15}, "Bi": {"Vzz_1e21_V_per_m2": 0.0}}}, "ground_state": {"method": "r²SCAN", "program": "dft", "energy_above_hull_meV_per_atom": 99, "magnetic_order": "ferromagnetic"}, "notes_on_the_results": {"notes": ["At Fe, a coarser mesh of k-points may change the gradient by up to a quarter, or by 0.04 × 10²¹ V/m² where it is small."]}, "run_times": {"this_property": ["r²SCAN single point with electric field gradients, 2 runs (19 atoms, spin-polarised): 87 s (256 k-points) and 91 s (8×8×8 k-mesh) on 16 vCPUs (Intel Xeon)."]}}